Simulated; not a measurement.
{"what": "Modifying a surface, as before an etch: added H, on a rearranged form of bare β-Si₃N₄(0001)", "coverage": "28 H atoms in the cell, which is 18.7 per nm², or 28/3 for each (1×1) cell of the unreconstructed face", "series": "The coverage changes, through 4, 6, 8, 14, 18 and 28 in the cell.", "method": "Plane-wave PAW DFT in our DFT code, with a smooth cutoff centred on 570 eV, a Γ-centred 2×2 mesh, a dipole correction, and Gaussian smearing of 0.02 eV, extrapolated to zero. Slabs and gases were relaxed in r²SCAN+rVV10. RPBE, rev-vdW-DF2 and HSE06 are single points on the r²SCAN+rVV10 structures and lattice, and of those only rev-vdW-DF2 has dispersion. The cell keeps the untreated lattice, so a modified layer can be strained. Energies have no zero-point, thermal or spin–orbit terms, and none is a barrier. Each slab's energy had a search for lower electronic states, spin-polarised ones included (a lighter one in HSE06). Each gas is the lowest of a few shapes, in each functional's own lowest spin, which needn't be the measured ground state.", "starting_surface": "H₁₈N₆₀Si₄₅, over 149.9 Å². The slab was cut from the bulk crystal, with five atomic planes. Its lowest layers are held at the bulk's places, and their cut bonds are capped with H. Its top was annealed with the learned potential PET-MAD-S 1.6, and r²SCAN+rVV10 then chose among several forms. This is the cleaved face, whose threefold Si and twofold N atoms have states in the gap. The crystal's own narrow channels run straight through the slab, to its held back. All that, and any count in its name, describes the surface as it was first made. A further search with nothing added, on learned potentials and then in DFT, found a rearranged form, which is the start here. Its energy against the first, in eV a cell, is -1.51 in r²SCAN+rVV10, -1.93 in RPBE and -1.71 in rev-vdW-DF2. Back bonds broken: 3 Si–N. New ones: 9 Si–N. Pairs of tetrahedra that share an edge, which may be unusually reactive: 9, against 0 at first. Atoms other than H, N, O, S and halogens that lie over 1.2 Å from the first places that they best match: 3 Si (up to 2.2 Å). A real surface needn't have this form.", "search": "Basin hopping with short anneals, on the learned potentials PET-MAD-XS and PET-MAD-S (1.6), which have no spin, tried 9,729 structures, with the added atoms on the surface, in its bonds and beneath it. From the lowest, 200 more were tried on another learned potential. The lowest from a search that began on the surface as it was first made was a start and a candidate too. The surface's own atoms could move, but none was added or lost. A structure didn't count if a molecule had come off (but for a hydride that hydrogen bonds hold), if two like added atoms had bonded, if one lay among the held atoms, or if it stood over 6 Å above the starting top. DFT calculated 22 of them and relaxed 11, with PET-MAD-S choosing the optimiser's steps. The lowest in this cell needn't be the real surface's form, nor one that it can reach.", "known_errors": "This surface's values haven't been checked against measurements. On elemental metals, r²SCAN+rVV10 overbound 14 measured adatoms by a mean 12% of their bonds (0.41 eV), and RPBE erred by 5%. Against nine measured enthalpies of reactions among main-group gases, the bare electronic energies were off by a mean 2% (0.16 eV) in r²SCAN+rVV10, 8% in RPBE, 5% in rev-vdW-DF2 and 2% in HSE06. Against four of tungsten's fluorides, which also lack spin–orbit coupling, r²SCAN+rVV10 overbound by a mean 7% (0.9 eV). Removal energies haven't been checked against measurements, and aren't etch rates. They can jump by several eV between coverages, with how well the hole heals. Of about 1,600 whose remaining atoms another calculation also reached, a fifth were over 10% lower with the rest in its lowest known form. RPBE's removal energies can be far below the others'. In one test each on Si, TiN and HfO₂, relaxing the slabs in RPBE at its own volume raised them by 1, 5 and 19% (up to 0.65 eV), which closed under a fifth of that difference. A second search, twice as hard and from another seed, ended over 0.05 eV a cell above or below the first in 3 of 78 plain overlayers, and in 33 of 76 rebuilt layers. Those 33 differed by a median 3% of the mean reaction energy (0.04 eV), and four by over 10%. On the same structures and one k-point, VASP differed from our DFT code by a mean 0.7% in both 173 reaction energies (0.01 eV) and 100 removal energies (0.03 eV). Lower structures can still have been missed. A rebuilt layer's shift of levels depends on the structure that its search ended in, which all the methods share. In 76 such layers a second search moved it by a mean 22% (0.24 eV) in r²SCAN+rVV10, and by up to 2 eV, with a change of sign. It moved 78 plain overlayers' shifts by a mean 4%, and seven of those by 0.05 to 0.5 eV.", "lowest_structure_in_r²SCAN+rVV10": "Back bonds broken in the cell: 13. Added atoms that lie beneath a neighbour, other than H on N, O or a halogen: 0. Atoms other than H, N, O, S and halogens that lie over 1.2 Å from the starting places that they best match: 4 Si (up to 3.5 Å; 3 lifted by over 1.5 Å, and at most 2.0). New bonds among the surface's own atoms: 2 Si–N. These changes count from the rearranged start. Of the back bonds of the surface as it was first made it breaks fewer (5), so some may only undo that rearrangement.", "reaction_energies_eV (negative is downhill)": [{"reaction": "1/2 H₂(g) → H(surface)", "mean_from_the_starting_surface": {"r²SCAN+rVV10": -0.75, "RPBE": -0.58, "rev-vdW-DF2": -0.67, "HSE06": -0.74}, "methods_on_its_sign": "they agree", "mean_from_18_to_28_in_the_cell": {"r²SCAN+rVV10": 0.23, "RPBE": 0.26, "rev-vdW-DF2": 0.24, "HSE06": 0.22}}, {"reaction": "H(g) → H(surface)", "mean_from_the_starting_surface": {"r²SCAN+rVV10": -3.08, "RPBE": -2.86, "rev-vdW-DF2": -3.1, "HSE06": -3.01}, "methods_on_its_sign": "they agree"}], "taking_off_an_atom": {"about": "The energy to take one atom of the surface into the gas, alone or with ligands from within 5 Å. PET-MAD-S ranked up to 12 unlike atoms that have enough within that reach, mostly with only their own and the nearest others, and DFT relaxed what the easiest of those left behind. That had no further search, so each value is an upper bound on its reaction's energy in this cell. A lone atom was taken from a modified site. Bonds and moves are net changes, since a like atom can drop into the hole. Only these products were tried.", "from_this_surface": [{"leaves_as": "NH₃(g)", "its_unpaired_electrons_in_r²SCAN+rVV10": 0, "energy_eV": {"r²SCAN+rVV10": 1.78, "RPBE": 0.93, "rev-vdW-DF2": 1.51, "HSE06": 1.43}, "methods_on_the_sign": "they agree", "bonds_cut": {"Si–N": 2, "N–H": 1, "Si–H": 1}, "net_bonds_gained_by_the_rest": {"Si–Si": 1, "Si–N": 1}, "its_ligands": "It had 1 of its 3 ligands, and took 2 from other atoms.", "atoms_tried": 12, "largest_move_of_the_rest_Å": 2.23}]}, "the_modified_layer": {"about": "All in r²SCAN+rVV10, as means over each group. For the surface's own atoms, two numbers are the values before and after the modification. Bonds are judged by distance. A back bond joins two of the starting surface's atoms, other than H and terminal groups, and counts as broken once it's 25% longer or another atom has gone into it. ICOHP (more negative for a stronger covalent bond, and not a bond energy) and the bond order ICOBI come from our DFT code's own, still provisional projection, and compare only between bonds of the same elements. Bader's charges are left out where their basins are in doubt. Löwdin's depend on the projection, and show only trends.", "added_atoms": [{"atoms": "14 H, bonded to 1 Si", "height_over_those_Å": 0.71, "Bader_charge_e": -0.72, "Löwdin_charge_e": -0.14, "H–Si": {"length_Å": 1.484, "ICOHP_eV": -6.27, "ICOBI": 0.88}}, {"atoms": "14 H, bonded to 1 N", "height_over_those_Å": 0.57, "Bader_charge_e": 0.4, "Löwdin_charge_e": 0.32, "H–N": {"length_Å": 1.014, "ICOHP_eV": -8.95, "ICOBI": 0.85}}], "lowest_and_highest_added_atom_over_the_starting_top_Å": [-1.33, 2.16], "mean_distance_to_the_nearest_like_added_atom_Å": {"H": 2.26}, "the_surface's_atoms": [{"atoms": "14 N, bonded to 1 H of the added atoms", "rise_Å": 0.1, "Bader_charge_e": [-2.33, -2.01], "change_of_Löwdin_charge_e": 0.02, "back_bonds_an_atom": {"before": 2.9, "kept": 1.9, "broken": 0.9, "new": {"Si": 0.1}}, "kept_back_bonds": {"to": "Si", "length_Å": [1.726, 1.715], "ICOHP_eV": [-8.43, -8.31], "ICOBI": [0.871, 0.824]}}, {"atoms": "6 Si, bonded to 1 H of the added atoms", "rise_Å": 0.2, "Bader_charge_e": [3.09, 3.13], "change_of_Löwdin_charge_e": -0.16, "back_bonds_an_atom": {"before": 3.5, "kept": 2.8, "broken": 0.7, "new": {"N": 0.2}}, "kept_back_bonds": {"to": "N", "length_Å": [1.715, 1.724], "ICOHP_eV": [-8.69, -7.97], "ICOBI": [0.936, 0.811]}}, {"atoms": "1 lifted Si, bonded to 2 H of the added atoms", "rise_Å": 1.91, "Bader_charge_e": [3.09, 3.03], "change_of_Löwdin_charge_e": -0.37, "back_bonds_an_atom": {"before": 4.0, "kept": 1.0, "broken": 3.0, "new": {"N": 1.0}}, "kept_back_bonds": {"to": "N", "length_Å": [1.744, 1.72], "ICOHP_eV": [-8.35, -7.75], "ICOBI": [0.894, 0.867]}}, {"atoms": "2 lifted Si, bonded to 3 H of the added atoms", "rise_Å": 1.8, "Bader_charge_e": [3.11, 2.91], "change_of_Löwdin_charge_e": -0.66, "back_bonds_an_atom": {"before": 4.0, "kept": 1.0, "broken": 3.0}, "kept_back_bonds": {"to": "N", "length_Å": [1.745, 1.72], "ICOHP_eV": [-8.11, -7.59], "ICOBI": [0.839, 0.888]}}], "broken_back_bonds_in_the_cell": 13}, "levels_eV": {"about": "The edges are the highest filled and lowest empty levels on the mesh, from the vacuum over the top face. The whole slab's are often states of its untreated back, so the upper half's take only levels with a third or more of their weight above about the starting slab's middle, and can jump by 1 eV or more as a level crosses that share. They are a thin slab's, which may be surface states, and aren't the bulk's ionisation energy or electron affinity.", "edges": {"r²SCAN+rVV10": {"before": {"whole_slab": [-6.38, -3.11], "upper_half": [-6.38, -3.11]}, "after": {"whole_slab": [-5.36, -0.68], "upper_half": [-5.36, -0.66]}}, "HSE06": {"before": {"whole_slab": [-6.97, -2.82], "upper_half": [-6.97, -2.82]}, "after": {"whole_slab": [-5.93, -0.85], "upper_half": [-5.93, -0.7]}}}, "rise_of_the_vacuum_level_over_the_held_atoms'_potential": {"r²SCAN+rVV10": -1.25, "RPBE": -1.18, "rev-vdW-DF2": -1.27, "HSE06": -1.28}}, "other_structures": {"others_that_r²SCAN+rVV10_relaxed_to_within_0.01_to_0.2_eV_a_cell": 0}, "structure": {"about": "Relaxed in r²SCAN+rVV10, in Cartesian Å, and without its 60 deepest atoms.", "cell": [[13.158, 0.0, 0.0], [-6.579, 11.395, 0.0], [0.0, 0.0, 27.0]], "added": ["H 6.54 6.00 11.65", "H 4.63 2.62 11.61", "H 0.06 2.39 11.61", "H -0.11 5.56 10.88", "H -1.93 3.47 10.81", "H 4.81 7.46 10.77", "H 4.49 5.10 10.77", "H 4.48 0.38 10.71", "H 2.58 1.81 10.63", "H 10.94 1.01 10.20", "H 6.82 1.38 10.19", "H 6.74 9.01 10.18", "H -2.00 8.60 10.17", "H 2.02 8.99 10.17", "H 4.56 9.53 9.80", "H 2.65 6.71 9.79", "H -0.58 10.37 9.78", "H -3.88 10.55 9.77", "H 8.49 6.91 9.77", "H 9.35 2.88 9.77", "H -2.18 5.65 9.74", "H 0.41 1.59 9.11", "H 4.85 3.39 8.99", "H 7.01 5.40 8.96", "H 2.10 3.92 8.89", "H 2.31 2.00 8.20", "H 3.71 4.82 8.19", "H 8.95 5.79 8.16"], "others": ["Si 5.52 6.17 10.58", "Si -0.48 3.22 10.51", "Si 4.07 1.80 10.51", "N 0.27 4.77 10.38", "N -4.32 7.76 9.35", "N 8.78 0.01 9.16", "Si -2.62 7.87 9.05", "Si 7.69 9.00 9.05", "N 6.29 6.12 9.04", "N -0.22 2.38 9.04", "Si 10.48 0.25 9.02", "Si 7.72 1.36 9.02", "Si 1.57 9.80 9.01", "N 4.59 2.40 8.99", "N 8.73 2.76 8.97", "N -4.48 10.40 8.97", "N 4.62 10.09 8.96", "Si 1.18 5.07 8.96", "N -0.13 9.99 8.96", "N 2.12 6.51 8.95", "N -2.04 6.26 8.94", "N 4.38 7.62 7.69", "N -2.17 3.80 7.69", "N -2.18 11.38 7.68", "Si -1.15 2.41 7.59", "Si 5.08 9.20 7.58", "Si -1.15 10.00 7.57", "Si 2.65 7.40 7.57", "Si 5.08 1.57 7.57", "Si 9.27 3.58 7.56", "Si -1.49 5.39 7.56", "Si 5.41 6.24 7.56", "N 6.80 8.98 7.56", "Si -3.90 11.19 7.56", "N -2.18 8.61 7.55", "N 6.80 1.42 7.55", "N 10.98 1.02 7.54", "N 1.97 8.99 7.54", "N 0.22 5.19 7.53", "N 8.59 5.14 7.47", "N 2.03 1.37 7.46", "N 4.40 4.88 7.45", "N -4.38 7.59 6.14", "N 2.19 3.80 6.14", "N 2.20 11.39 6.12", "N 6.37 6.21 6.11", "N 4.63 10.01 6.11", "N -0.22 2.39 6.11", "Si 7.74 8.97 6.10", "N 4.63 2.41 6.10", "Si -2.66 7.80 6.10", "N 2.17 6.60 6.10", "N -0.22 9.99 6.10", "N -1.95 6.22 6.10", "N 8.77 2.78 6.10", "N -4.40 10.38 6.10", "Si 10.49 0.20 6.10", "Si 1.51 9.81 6.10", "Si 7.74 1.39 6.10", "Si 8.09 6.01 6.09", "Si 1.50 2.22 6.09", "Si 1.16 5.19 6.09", "Si 3.91 3.99 6.09"]}, "run_times": ["r²SCAN+rVV10 relaxation of the starting surface in our DFT code, with other functionals' single points, 2 runs (123 atoms): 472 to 1,099 s each on 16 vCPUs (AMD EPYC, Intel Xeon).", "r²SCAN+rVV10 relaxations of a gas in our DFT code, with other functionals' single points, 3 runs (1 to 4 atoms): 29 to 164 s each on 8 vCPUs (AMD EPYC).", "relaxations with the treatment undone, on the learned potential PET-MAD-S (1.6): 34 s on 16 vCPUs (AMD EPYC).", "HSE06 single points in our DFT code, from r²SCAN+rVV10's states, 2 runs (123 to 151 atoms): 32 to 61 s each on one H100.", "basin hopping on the learned potentials PET-MAD-XS and PET-MAD-S (1.6), 3 runs (151 atoms): 5,896 to 6,791 s each on 16 vCPUs (Intel Xeon).", "random changes to structures, with no calculation: 10 s on 4 vCPUs (Intel Xeon).", "relaxations with a learned potential, and not DFT (151 atoms): 30 s on one shared H100.", "r²SCAN+rVV10 relaxations of a coverage's candidates in our DFT code, with other functionals' single points (151 atoms): 2,087 s on 16 vCPUs (Intel Xeon).", "r²SCAN+rVV10 relaxations of the surfaces that products leave behind, in our DFT code, with other functionals' single points (147 atoms): 1,576 s on 16 vCPUs (Intel Xeon)."]}